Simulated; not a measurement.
{"formula": "Cs2SO4", "space_group": "Pnma", "property": "spin–orbit splittings at the band edges", "method": {"name": "r²SCAN with spin–orbit coupling", "program": "dft", "known_error": "In our tests on 11 semiconductors with no atom heavier than tellurium, r²SCAN's split-off energies were typically 5% under the measured ones (in Carrier and Wei, arXiv:cond-mat/0403409), while its gaps are usually too narrow, and its spin splittings have had only one test against measurement (Sakano et al., arXiv:1205.3005)."}, "notes": ["The bands, and so the gap, were made self-consistent with spin–orbit coupling, with no atom moved.", "The crystal has an inversion, which with time reversal keeps every level twofold, so no band's spins are split.", "Coordinates of k are in the reciprocal axes of the conventional cell.", "The remaining notes are on the crystal's structure and ground state.", "The gap in r²SCAN is typically 20 to 30% too narrow, by our tests."], "caution": "The crystal's structure or ground state is in some doubt; see the notes after the results.", "values": {"r²SCAN_gap_without_the_coupling_eV": 6.04, "r²SCAN_gap_with_the_coupling_eV": 6.04, "valence_top_at": "near k = (0, 0.25, 0.08)", "conduction_bottom_at": "Γ", "valence_spin_splitting_meV": 0, "valence_spin_splitting_coefficient_α_eV_Å": 0, "conduction_spin_splitting_meV": 0, "conduction_spin_splitting_coefficient_α_eV_Å": 0}, "structure": {"cell": {"a": 8.279, "b": 6.259, "c": 10.962}, "sites": [["Cs", "4c", 0.0121, 0.25, 0.1982], ["Cs", "4c", 0.3264, 0.25, 0.9086], ["S", "4c", 0.2587, 0.25, 0.5828], ["O", "4c", 0.2026, 0.25, 0.4536], ["O", "4c", 0.4376, 0.25, 0.5881], ["O", "8d", 0.1949, 0.056, 0.6448]], "relaxed_in": "r²SCAN", "starting_structure": "a measured one from the Crystallography Open Database"}, "ground_state": {"method": "r²SCAN", "program": "dft", "energy_above_hull_meV_per_atom": 0, "magnetic_order": "none"}, "notes_on_the_results": {"notes": ["Without the coupling, neither edge is a threefold level that lies clear of the other bands, so no split-off energy is given.", "The remaining notes are on the crystal's structure and ground state.", "Learned potentials relaxed some other structures of this formula and put them higher, and DFT didn't calculate them, so one may still be lower."]}, "run_times": {"this_property": ["r²SCAN+SOC single point with band energies (28 atoms, 24 k-points, with a search for the band edges over many further k-points): 36 s on 16 vCPUs (AMD EPYC)."]}}